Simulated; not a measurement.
{"formula": "BiCuS2", "space_group": "Pnma", "property": "spin–orbit splittings at the band edges", "method": {"name": "r²SCAN with spin–orbit coupling", "program": "dft", "known_error": "In our tests on 11 semiconductors with no atom heavier than tellurium, r²SCAN's split-off energies were typically 5% under the measured ones (in Carrier and Wei, arXiv:cond-mat/0403409), while its gaps are usually too narrow, and its spin splittings have had only one test against measurement (Sakano et al., arXiv:1205.3005)."}, "notes": ["The bands, and so the gap, were made self-consistent with spin–orbit coupling, with no atom moved.", "The crystal has an inversion, which with time reversal keeps every level twofold, so no band's spins are split.", "Coordinates of k are in the reciprocal axes of the conventional cell.", "The remaining notes are on the crystal's structure and ground state.", "The ground state's two gaps alone don't show whether spin–orbit coupling has inverted the bands.", "r²SCAN+rVV10 puts Cu's and Ag's filled d levels too high, so such a compound's gap is typically 0.6 to 1.1 eV too narrow, and can close.", "With spin–orbit coupling a gap in r²SCAN+rVV10 is usually too narrow, unless the bands are inverted, so it needn't be nearer the real one than the gap without."], "caution": "Some of these results are doubtful; see the notes after them.", "structure": {"cell": {"a": 6.18, "b": 3.891, "c": 14.362}, "sites": [["Bi", "4c", 0.2323, 0.25, 0.0623], ["Cu", "4c", 0.2443, 0.25, 0.8285], ["S", "4c", 0.1389, 0.25, 0.4011], ["S", "4c", 0.377, 0.25, 0.6804]], "relaxed_in": "r²SCAN+rVV10", "starting_structure": "a measured one from the Crystallography Open Database"}, "values": {"r²SCAN_gap_without_the_coupling_eV": 0.74, "r²SCAN_gap_with_the_coupling_eV": 0.56, "valence_top_at": "near k = (0, 0, 0.33)", "conduction_bottom_at": "near k = (0.29, 0, 0)", "valence_spin_splitting_meV": 0, "valence_spin_splitting_coefficient_α_eV_Å": 0, "conduction_spin_splitting_meV": 0, "conduction_spin_splitting_coefficient_α_eV_Å": 0}, "measured": ["Measured: band gap 1.65 eV (approximate value).", "Measured: band gap 1.65 eV."], "ground_state": {"method": "r²SCAN+rVV10", "program": "dft", "energy_above_hull_meV_per_atom": 0, "magnetic_order": "none"}, "notes_on_the_results": {"notes": ["In so narrow a gap the coupling may have inverted the bands, which this calculation doesn't check.", "Without the coupling, neither edge is a threefold level that lies clear of the other bands, so no split-off energy is given."]}, "run_times": {"this_property": ["r²SCAN single point, 2 runs (16 atoms): 7 s (24 k-points) and 14 s (112 k-points) on 4 vCPUs (AMD EPYC).", "r²SCAN single point with band energies, 2 runs (16 atoms, 80 k-points): 9 s (bands at 52 k-points) and 12 s (bands at 103 k-points) on 16 vCPUs (AMD EPYC).", "r²SCAN single point with band energies (16 atoms, 80 k-points, bands at 22 k-points): 16 s on 4 vCPUs (AMD EPYC).", "r²SCAN+SOC single point with band energies (16 atoms, 48 k-points, with a search for the band edges over many further k-points): 21 s on 16 vCPUs (AMD EPYC).", "Together these used 14 vCPU-minutes."]}}